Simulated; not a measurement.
{"subject": "Diffusion of one Ge adatom on Mo(211)", "series": ["Adatoms on Mo(211), in which the adatom changes", "Ge adatoms on metals' bcc (211) faces, in which the substrate's metal changes"], "substrate": "The cell has Mo₈₄ and one adatom, in 10.89 × 13.34 Å at 90°, and is 23.2 Å high. It was cut from the bcc crystal (a = 3.143 Å in r²SCAN+rVV10), with close-packed rows along x, and its lowest 36 atoms are held. The clean slab was relaxed in each semilocal method, also from one random shake, which found nothing lower by over 0.02 eV. No other reconstruction was tried, whatever the real face does.", "method": {"r²SCAN+rVV10": "Plane-wave PAW in the DFT code, with a cutoff of 450 eV (the middle of a smooth one), 3 × 3 k-points centred on Γ, Gaussian smearing of 0.15 eV extrapolated to zero, and a dipole correction. Sites and saddles were run without spin, unless a test of each found a lower magnetic state. Each site and saddle is converged to 0.03 eV/Å on DFT's own forces, and each saddle's DFT curvature along its path is negative or nearly zero, unless a doubt says otherwise. Forces had an SCF tolerance of 1e-6 eV an atom, which is looser than the default. Each energy had the default, and the program's search for lower electronic states. In a magnetic slab that search keeps the order of the slab's moments.", "PBEsol": "Converged in the same way at its own lattice constant (-0.4%), with a cutoff of 420 eV. Its points began at r²SCAN+rVV10's, and it had no search of its own for other sites or paths.", "RPBE": "Converged in the same way at its own lattice constant (+1.0%), with a cutoff of 420 eV. Its points began at r²SCAN+rVV10's, and it had no search of its own for other sites or paths.", "search": "The learned potential PET-MAD-S v1.6.0, corrected to this case's 25 r²SCAN+rVV10 points, proposed the structures. From 9 unlike places it found 1 site and traced 2 paths between sites, and 2 exchanges with one surface atom, of which DFT followed the lowest if it came within about 0.6 eV of the hops. Every energy here is DFT's, but which sites a saddle joins, and the stability of each point in other directions, rest on that corrected potential.", "left_out": "The energies have no zero-point or thermal part, and no spin–orbit coupling. The cell is neutral, and the surface has no defects but those named."}, "known_errors": ["Against 87 measured barriers on flat faces, mostly of metals, r²SCAN+rVV10's median error is 26% (0.08 eV), more often too high than too low, which misses our mark of 20%. Between cases that share an adatom or a substrate and differ by over 0.1 eV, it has the right order in 169 of 186 pairs, with a mean error of 47% of the mean difference. The measurements have errors too, and those of different laboratories sometimes differ severalfold. On the 67 that all three have, the median errors are 25% in r²SCAN+rVV10, 26% in PBEsol and 19% in RPBE.", "Against 26 measured adsorption energies of metal atoms, nearly all on metals, r²SCAN+rVV10's median error is 26% (0.53 eV; always guessing the measured median gives 15%), and it binds too strongly in 21. That misses our mark of 10%.", "A harder search from other starts, begun on another potential, was made for 24 random cases of this sort. It changed none of 31 barriers by over 0.03 eV, and 2 more had a value in only one of the searches. Rearranged structures are only met by chance, and it met one over 0.1 eV below the usual search's lowest in 1 of those cases. In one its lowest site was 1.6 eV (20%) higher.", "In 15 random cases on flat metals, two more layers with a finer k-mesh and more vacuum changed barriers by a mean of 0.01 eV (2% of their mean size) and at most 0.03 eV, and adsorption energies by a mean of 0.04 eV (1% or less of their mean size) and at most 0.14 eV. In 1 case the larger cell gave no barrier. In one more the two cells' lowest sites were unlike structures, 2.8 eV apart.", "In 11 random cases on flat metals, a wider cell changed barriers by a mean of 0.01 eV (3% of their mean size) and at most 0.07 eV, and adsorption energies by a mean of 0.04 eV (1% of their mean size) and at most 0.11 eV. In one more the two cells' lowest sites were unlike structures, 1.1 eV apart."], "meanings": "An adsorption energy is from the clean slab and the free atom, and is negative where the atom binds. A barrier for hopping is the highest saddle on the lowest route that was found from the adatom's lowest site to a copy of it, less that site's energy. A structure counts as rearranged, and not as a site, if an atom of the slab has left its place, or if the adatom lies over 2 Å below where it would touch the slab from above (by covalent radii). In an exchange the adatom takes a surface atom's place, and that atom becomes the adatom. Its barrier also counts from the lowest site.", "doubts": ["Some of these results are doubtful; see the notes after them."], "energies_eV": {"barrier for hopping, in the easiest direction": {"r²SCAN+rVV10": 0.508, "PBEsol": 0.467, "RPBE": 0.415}, "barrier for hopping, in any other direction": {"r²SCAN+rVV10": 1.736, "PBEsol": 1.735, "RPBE": 1.474}, "barrier for exchange with a surface atom": {"r²SCAN+rVV10": 1.79, "PBEsol": 1.705, "RPBE": 1.584}, "adsorption energy": {"r²SCAN+rVV10": -5.792, "PBEsol": -5.89, "RPBE": -4.895}}, "agreement_between_methods": ["The barrier for hopping spans 0.093 eV among these 3 methods, or 20% of their mean size.", "The adsorption energy spans 0.995 eV among these 3 methods, or 18% of their mean size.", "Of the easiest hop and exchange, the easiest hop is lower in r²SCAN+rVV10, PBEsol and RPBE.", "They agree on the sign of each energy that more than one of them gives."], "rates_per_second": {"about": "At 25, 100, 250 and 400 °C, for crossing one copy of that saddle from the site that its barrier counts from, by transition-state theory with no tunnelling or recrossing. Every method takes r²SCAN+rVV10's prefactors, which treat the adatom alone, on a held slab, as a quantum harmonic oscillator. The prefactors haven't been checked against measurements, and an error of 0.1 eV in a barrier changes a rate 49-fold at 25 °C and 5.6-fold at 400 °C.", "hopping, in the easiest direction": {"prefactor": "2.6e12, 2.6e12, 2.6e12, 2.6e12 (from vibrations of 2.8, 4.4 and 5.4 THz at the site, and 4.5 and 5.5 THz across the saddle)", "r²SCAN+rVV10": "6.8e3, 3.6e5, 3.4e7, 4.1e8", "PBEsol": "3.4e4, 1.3e6, 8.4e7, 8.4e8", "RPBE": "2.6e5, 6.6e6, 2.6e8, 2.1e9", "fastest_over_slowest": "37, 18, 7.9, 5"}, "hopping, in any other direction": {"prefactor": "2.9e12, 2.8e12, 2.8e12, 2.8e12 (from vibrations of 2.8, 4.4 and 5.4 THz at the site, and 3.9 and 5.8 THz across the saddle)", "r²SCAN+rVV10": "1.3e-17, 1.0e-11, 5.4e-5, 2.9e-1", "PBEsol": "1.3e-17, 1.0e-11, 5.5e-5, 2.9e-1", "RPBE": "3.5e-13, 3.5e-8, 1.8e-2, 2.6e1", "fastest_over_slowest": "2.7e4, 3.5e3, 3.3e2, 92"}, "exchange with a surface atom": {"prefactor": "2.6e12, 2.6e12, 2.6e12, 2.6e12 (assumed to be that for hopping in the easiest direction, so these rates may be tenfold off or more)", "r²SCAN+rVV10": "1.5e-18, 1.8e-12, 1.5e-5, 1.0e-1", "PBEsol": "4.0e-17, 2.5e-11, 9.9e-5, 4.5e-1", "RPBE": "4.4e-15, 1.1e-9, 1.4e-3, 3.6e0", "fastest_over_slowest": "3.0e3, 6.1e2, 96, 35"}}, "routes_in_r²SCAN+rVV10": {"barrier for hopping, in the easiest direction": "The route runs along the close-packed rows. On the corrected potential the route has 1 move, of 2.7 Å, and advances by (-2.7, 0.0) Å.", "barrier for hopping, in any other direction": "The route runs across the close-packed rows. On the corrected potential the route has 1 move, of 4.5 Å, and advances by (0.0, 4.5) Å.", "barrier for exchange with a surface atom": "On the corrected potential the Mo atom that is pushed out ends 5.0 Å from where the adatom was, across the close-packed rows."}, "sites_and_saddles_in_r²SCAN+rVV10": {"lowest site": {"nearest_neighbours_A": "1 Mo at 2.57, 2 Mo at 2.66, 1 Mo at 2.89, 2 Mo at 3.04", "height_over_the_clean_slab's_outermost_atom_A": 1.18, "most_displaced_atom_of_the_slab": "Mo, by 0.14 Å", "adatom's_Bader_charge_e": -0.57, "adatom's_Hirshfeld_moment_muB": 0.0, "cell's_moment_muB": 0.36, "change_in_the_work_function_eV": 0.15, "atoms_around_the_adatom_A": "Ge 0.00 0.00 0.00; Mo 0.95 0.00 -2.39; Mo -0.91 2.22 -1.15; Mo -0.91 -2.22 -1.15; Mo -1.83 0.00 -2.23; Mo 1.81 -2.15 -1.14; Mo 1.81 2.15 -1.14; Mo -0.07 2.23 -3.55; Mo -0.07 -2.23 -3.55"}, "saddle of the hop in the easiest direction": {"energy_over_the_lowest_site_eV": 0.508, "nearest_neighbours_A": "1 Mo at 2.58, 2 Mo at 2.62", "height_over_the_clean_slab's_outermost_atom_A": 1.33, "most_displaced_atom_of_the_slab": "Mo, by 0.13 Å", "adatom's_Bader_charge_e": -0.43, "adatom's_Hirshfeld_moment_muB": 0.01, "cell's_moment_muB": 0.54, "change_in_the_work_function_eV": 0.16, "adatom's_rough_share_of_the_motion_along_the_path": 0.94, "atoms_around_the_adatom_A": "Ge 0.00 0.00 0.00; Mo -0.34 0.00 -2.56; Mo 0.58 -2.21 -1.29; Mo 0.57 2.21 -1.29; Mo -2.09 -2.19 -1.32; Mo -2.09 2.19 -1.32; Mo 2.38 0.00 -2.43; Mo -3.07 0.00 -2.44"}, "saddle of the hop in another direction": {"energy_over_the_lowest_site_eV": 1.736, "nearest_neighbours_A": "1 Mo at 2.49, 1 Mo at 2.50", "height_over_the_clean_slab's_outermost_atom_A": 2.05, "most_displaced_atom_of_the_slab": "Mo, by 0.09 Å", "adatom's_Bader_charge_e": -0.32, "adatom's_Hirshfeld_moment_muB": 0.0, "cell's_moment_muB": 0.22, "change_in_the_work_function_eV": 0.25, "adatom's_rough_share_of_the_motion_along_the_path": 0.98, "atoms_around_the_adatom_A": "Ge 0.00 0.00 0.00; Mo 1.42 0.00 -2.04; Mo -1.48 0.00 -2.02; Mo 0.38 -2.21 -3.13; Mo 0.38 2.21 -3.13; Mo -0.55 0.00 -4.43; Mo -2.35 -2.23 -3.14"}, "saddle of the exchange": {"energy_over_the_lowest_site_eV": 1.79, "nearest_neighbours_A": "1 Mo at 2.57, 1 Mo at 2.62, 1 Mo at 2.63, 1 Mo at 2.87, 1 Mo at 3.03", "height_over_the_clean_slab's_outermost_atom_A": 0.9, "most_displaced_atom_of_the_slab": "Mo, by 1.22 Å, with its neighbours 1 Mo at 2.40, 1 Mo at 2.48, 1 Ge at 2.63, 1 Mo at 2.68 Å", "adatom's_Bader_charge_e": -0.57, "adatom's_Hirshfeld_moment_muB": 0.01, "cell's_moment_muB": 0.62, "change_in_the_work_function_eV": 0.06, "adatom's_rough_share_of_the_motion_along_the_path": 0.34, "atoms_around_the_adatom_A": "Ge 0.00 0.00 0.00; Mo -1.35 0.78 -2.04; Mo 1.46 0.73 -2.05; Mo -0.02 -2.59 -0.47; Mo 2.35 -1.40 -0.85; Mo -0.33 2.88 -0.89; Mo -2.93 -1.48 -0.93; Mo 0.47 -1.52 -3.21; Mo 2.39 2.93 -0.91"}, "end of the exchange": {"nearest_neighbours_A": "1 Mo at 2.69, 1 Mo at 2.71, 1 Mo at 2.73, 1 Mo at 2.75, 1 Mo at 2.83, 1 Mo at 2.89, 1 Mo at 2.99, 1 Mo at 3.08, 1 Mo at 3.21", "height_over_the_clean_slab's_outermost_atom_A": 0.18, "most_displaced_atom_of_the_slab": "Mo, by 2.88 Å, with its neighbours 1 Mo at 2.32, 1 Mo at 2.63, 1 Mo at 2.66 Å", "place": "in the place of the atom that it pushed out", "adatom's_Bader_charge_e": -0.55, "adatom's_Hirshfeld_moment_muB": 0.0, "cell's_moment_muB": 0.26, "change_in_the_work_function_eV": -0.05, "atoms_around_the_adatom_A": "Ge 0.00 0.00 0.00; Mo 2.68 -0.05 -0.20; Mo 0.78 -0.05 -2.60; Mo -1.05 2.18 -1.26; Mo -2.75 -0.09 -0.18; Mo -0.99 -2.27 -1.38; Mo -1.63 -2.23 0.85; Mo 1.67 2.14 -1.25; Mo 1.71 -2.23 -1.25; Mo -1.94 -0.03 -2.55"}}, "clean_surface": {"work_function_eV": {"r²SCAN+rVV10": 4.17, "PBEsol": 4.17, "RPBE": 3.91}, "top_layer's_d_band_centre_from_the_Fermi_level_eV": {"r²SCAN+rVV10": {"Mo": -0.21}}, "largest_Hirshfeld_moment_of_an_atom_muB": {"r²SCAN+rVV10": 0.22, "PBEsol": 0.0, "RPBE": 0.0}}, "free_atom": {"moment_muB": {"r²SCAN+rVV10": 2.0, "PBEsol": 2.0, "RPBE": 2.0}}, "notes_on_the_results": {"doubts": ["The clean slab is magnetic in r²SCAN+rVV10 (up to 0.22 μB on an atom), but not in PBEsol and RPBE. That magnetism may be an error of the functional, which its values then carry."]}, "run_times": ["r²SCAN+rVV10 relaxation of a bulk metal in the DFT code (1 atoms): 9 s on 8 vCPUs (AMD EPYC).", "r²SCAN+rVV10 relaxation of a clean slab (84 atoms): 2,131 s on 16 vCPUs (AMD EPYC).", "search for sites and paths on the learned potential PET-MAD-S v1.6.0 (85 atoms): 183 s on 8 vCPUs (Intel Xeon).", "r²SCAN+rVV10 single points that steer the search in the DFT code, 3 runs (85 atoms): 11 to 23 s each on one H100.", "search for sites and paths on the learned potential PET-MAD-S v1.6.0, corrected to the DFT points so far, 2 runs (85 atoms): 262 to 408 s each on 8 vCPUs (AMD EPYC, Intel Xeon).", "r²SCAN+rVV10 points that settle a minimum, and its search for lower states, in the DFT code, 2 runs (85 atoms): 137 to 156 s each on one H100.", "r²SCAN+rVV10 points that settle a saddle, and its search for lower states, in the DFT code, 3 runs (85 atoms): 108 to 140 s each on one H100.", "r²SCAN+rVV10 single point of a clean slab, with the search for lower states, in the DFT code (84 atoms): 2,612 s on 16 vCPUs (AMD EPYC).", "r²SCAN+rVV10 states of a free atom in the DFT code (1 atoms): 199 s on 8 vCPUs (Intel Xeon).", "r²SCAN+rVV10 single points for the adatom's vibrations in the DFT code, 3 runs (85 atoms): 66 to 77 s each on one H100.", "PBEsol relaxation of a bulk metal in the DFT code (1 atoms): 7 s on 8 vCPUs (AMD EPYC).", "PBEsol relaxation of a clean slab, 2 runs (84 atoms): 53 to 301 s each on 16 vCPUs (AMD EPYC).", "PBEsol single point of a clean slab, with the search for lower states, in the DFT code (84 atoms): 290 s on 16 vCPUs (AMD EPYC).", "PBEsol states of a free atom in the DFT code (1 atoms): 44 s on 8 vCPUs (Intel Xeon).", "PBEsol points that settle a minimum, and its search for lower states, in the DFT code (85 atoms): 36 s on one H100.", "PBEsol points that settle a saddle, and its search for lower states, in the DFT code, 3 runs (85 atoms): 38 to 58 s each on one H100.", "RPBE relaxation of a bulk metal in the DFT code (1 atoms): 7 s on 8 vCPUs (AMD EPYC).", "RPBE relaxation of a clean slab, 2 runs (84 atoms): 43 to 375 s each on 16 vCPUs (AMD EPYC).", "RPBE single point of a clean slab, with the search for lower states, in the DFT code (84 atoms): 322 s on 16 vCPUs (AMD EPYC).", "RPBE states of a free atom in the DFT code (1 atoms): 73 s on 8 vCPUs (AMD EPYC 9755).", "RPBE points that settle a minimum, and its search for lower states, in the DFT code (85 atoms): 41 s on one H100.", "RPBE points that settle a saddle, and its search for lower states, in the DFT code, 3 runs (85 atoms): 41 to 52 s each on one H100."]}